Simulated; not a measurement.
{"formula": "BaCO3", "space_group": "P2_1/m", "property": "refractive index and optical absorption", "method": {"name": "r²SCAN by independent particles, moved to HSE06's gap, without excitons, local fields, phonons or spin–orbit coupling", "program": "dft", "known_error": "In our tests on 54 crystals with direct gaps over 1.2 eV, it missed the refractive index measured below the gap by 3% on average, while Abbe numbers were about a quarter too high, and absorption near the edge was often only half the measured."}, "notes": ["Local fields, which are strong in a molecule or a molecular ion, would lower the index most along its bonds, and can halve the birefringence, though they hardly changed a carbonate's.", "The onsets share the error of HSE06's gap. In our tests on 19 crystals other than halides to which it gave over 6 eV, HSE06 missed the measured gap, mostly an edge of absorption, by 0.65 eV on average, and was usually too narrow.", "Coordinates of k are in the reciprocal axes of the conventional cell.", "The remaining notes are on the crystal's structure and ground state.", "The gap in r²SCAN is typically 20 to 30% too narrow, by our tests."], "values": {"refractive_index_at_long_wavelengths": 1.64, "electronic_permittivity": 2.67, "refractive_index_at_589_nm": 1.65, "refractive_index_at_589_nm_by_polarisation": {"at 50° from a": 1.54, "along b": 1.7, "at 30° from c": 1.71}, "birefringence_at_long_wavelengths": 0.158, "birefringence_at_589_nm": 0.166, "abbe_number": 63, "onset_of_direct_absorption_at_1_per_μm_eV": 7.22, "onset_above_band_gap_eV": 0.95, "onset_of_direct_absorption_at_10_per_μm_eV": 7.87, "direct_absorption_at_589_nm_per_μm": 0, "efficiency_of_an_ideal_solar_cell_0.5_μm_thick_by_direct_absorption_percent": 0.0}, "measured": ["Measured on BaCO3 (Pnma): refractive index 1.6 (pigment).", "Measured on BaCO3 (witherite, Pnma): refractive index 1.6 (powder, pigment, direction-averaged).", "Measured on BaCO3 (aragonite type, Pnma): refractive index 1.62 (average over the principal directions).", "Measured on BaCO3 (witherite, Pnma): size of the birefringence 0.148 (single crystal, at 589 nm).", "Measured on BaCO3 (witherite, Pnma): size of the birefringence 0.148 (at 589 nm, gamma minus alpha)."], "structure": {"cell": {"a": 4.553, "b": 5.297, "c": 6.903, "beta": 109.53}, "sites": [["Ba", "2e", 0.1661, 0.25, 0.2704], ["C", "2e", 0.2435, 0.25, 0.7425], ["O", "2e", 0.0791, 0.25, 0.8629], ["O", "4f", 0.3177, 0.0395, 0.6778]], "relaxed_in": "r²SCAN", "starting_structure": "a calculated one from the Alexandria database"}, "ground_state": {"method": "r²SCAN", "program": "dft", "energy_above_hull_meV_per_atom": 15, "magnetic_order": "none"}, "notes_on_the_results": {"notes": ["Every transition is moved up by 1.26 eV, which makes the least direct gap 6.41 eV, as in HSE06. The band gap in HSE06 is 6.27 eV, and without phonons nothing is absorbed between the two.", "The transition across r²SCAN's least direct gap, at a point near k = (0.38, 0, 0.13), is forbidden or nearly so: its Kane energy 2|p|²/m is under 0.01 eV. The first transition at that point whose mean Kane energy is 1 eV or more lies 1.44 eV higher.", "Direct absorption that is under 1 per μm, but can still matter in a thick piece, begins at the least direct gap of 6.41 eV.", "Some polarisation reaches 1 per μm at 7.01 eV, and at 7.85 eV all of them do, a spread of 0.84 eV. The first polarisation lies at 20° from a and the last at 48° from a, 68° apart. In between, the strongest absorption falls back to 1.6 per μm, at 7.32 eV.", "Up to 13 eV, the mean ε₂, smoothed by 0.1 eV, has peaks of 4.3 at 9.1 eV and 2.2 at 12.5 eV.", "The remaining notes are on the crystal's structure and ground state.", "The crystal lies 15 meV per atom above another structure of this formula, a measured one (COD 9013804) in space group Pnma."]}, "run_times": {"this_property": ["HSE06 single point with band energies (10 atoms, 36 k-points, bands at 5 k-points): 9 s on 16 vCPUs (AMD EPYC).", "r²SCAN single point with independent-particle optics (10 atoms, 120 k-points, 60-point k-mesh for the optics, 75 bands, k·p interpolation between the k-points): 31 s on 4 vCPUs (AMD EPYC).", "r²SCAN single point with independent-particle optics (10 atoms, 120 k-points, 1 k-point for the optics, 31 empty bands): 10 s on 4 vCPUs (AMD EPYC).", "Together these used 5.1 vCPU-minutes."]}}